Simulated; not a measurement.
{"formula": "TbZnSn", "space_group": "P6_3/mmc", "property": "plasma frequency and Fermi velocity", "method": {"name": "r²SCAN", "program": "Our DFT code and BoltzTraP2 26.3.1", "known_error": "In our tests on 28 metals, its plasma frequencies missed the measured ones by 13% in the median and were mostly too high, most of all in the magnets Fe and FeSn, at 1.7 and 2.6 times the measured."}, "notes": ["BoltzTraP2 interpolated the bands from 192 irreducible k-points. The sums over the Fermi surface are at 300 K, without spin–orbit coupling. The plasma frequency is Drude's, unscreened. All electrons are taken to have one mean free path λ, which isn't calculated. Correlations that make electrons heavier are left out.", "The remaining notes are on the crystal's structure and ground state.", "Tb is calculated as trivalent, with its 4f electrons held in the core, so their moment and levels are left out. Its PAW file is pslibrary's, regenerated with an added f projector that was set by agreement with VASP.", "The ground state's values with spin–orbit coupling are our DFT code's without it, plus the changes that VASP finds in r²SCAN, since our DFT code can't add it with our PAW files that hold 4f electrons in the core."], "values": {"plasma_frequency_eV": 2.31, "rms_fermi_velocity_1e5_m_per_s": 5.58, "resistivity_times_mean_free_path_1e-16_ohm_m2": 53.2, "lowest_plasma_frequency_eV": 1.72, "highest_plasma_frequency_eV": 2.56, "resistivity_times_mean_free_path_along_best_axis_1e-16_ohm_m2": 44.0, "resistivity_times_mean_free_path_along_worst_axis_1e-16_ohm_m2": 91.1}, "structure": {"cell": {"a": 4.46, "c": 16.099}, "sites": [["Tb", "2a", 0, 0, 0], ["Tb", "2b", 0, 0, 0.25], ["Zn", "4f", "1/3", "2/3", 0.161], ["Sn", "4f", "1/3", "2/3", 0.6146]], "relaxed_in": "r²SCAN", "starting_structure": "a calculated one from the Materials Project"}, "ground_state": {"method": "r²SCAN", "program": "our DFT code", "energy_above_hull_meV_per_atom": 0, "magnetic_order_without_4f_moments": "none"}, "notes_on_the_results": {"notes": ["The plasma frequency is 2.56 eV in the ab plane and 1.72 along c, with a root mean square of 2.31. On their own k-mesh, these sums have 0.15 states per eV and atom at the Fermi level.", "The resistivity times λ is 44.0 × 10⁻¹⁶ Ω m² in the ab plane and 91.1 along c, with a harmonic mean of 53.2."]}, "run_times": {"this_property": ["Our DFT code, r²SCAN single point with band energies (12 atoms, 243 k-points, bands at 32 k-points): 17 s on 4 vCPUs (AMD EPYC).", "Our DFT code, r²SCAN single point with band energies, 4 runs (12 atoms, 243 k-points): from 10 s (bands at 81 k-points) to 24 s (bands at 320 k-points) on 16 vCPUs (AMD EPYC), summing to 72 s.", "BoltzTraP2, band interpolation and Boltzmann transport, 3 runs (12 atoms): from 4 s (6 bands, 32 irreducible k-points) to 5 s (8 bands, 192 irreducible k-points) on 4 vCPUs (AMD EPYC), summing to 14 s.", "Together these used 21 vCPU-minutes."]}}